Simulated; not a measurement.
{"formula": "Cs2CuAuH6", "space_group": "I4/mmm", "property": "Bader charges", "method": {"name": "r²SCAN, with Bader's analysis of the density", "program": "our DFT code", "known_error": "In our tests on over 100 crystals, our DFT code's and VASP's mean charges of an element differed by 0.01 e in the median, and by about 0.3 e at most, in perchlorates, where our DFT code's match a calculation with all the electrons."}, "notes": ["Sites are numbered by element in the order of the structure's list, and are given only where an element's atoms differ by 0.05 e or more.", "A Bader charge is not an oxidation state: in a salt it's usually smaller, and in an alloy it also counts how the atoms share the space.", "Our own script averages the atoms' charges, and gives any maximum of the density on a bond between two like atoms of a non-metal or metalloid to those atoms.", "The values leave out spin–orbit coupling.", "The remaining notes are on the crystal's structure and ground state.", "The gap in r²SCAN is typically 20 to 30% too narrow, by our tests."], "structure": {"cell": {"a": 6.143, "c": 9.498}, "sites": [["Cs", "4d", 0, 0.5, 0.25], ["Cu", "2a", 0, 0, 0], ["Au", "2b", 0, 0, 0.5], ["H", "4e", 0, 0, 0.1617], ["H", "8h", 0.3106, 0.3106, 0]], "relaxed_in": "r²SCAN", "starting_structure": "a calculated one, made by putting other elements into a structure from the Materials Project or the Crystallography Open Database and relaxing it with the learned potential PET-OMat"}, "values": {"mean_charges_e": {"Cs": 0.82, "Cu": 0.19, "Au": 0.04, "H": -0.31}, "charges_of_unlike_sites_e": {"H1": -0.47, "H2": -0.23}, "mean_basin_volumes_Å3": {"Cs": 36.5, "Cu": 22.0, "Au": 26.7, "H": 9.6}}, "ground_state": {"method": "r²SCAN", "program": "our DFT code", "energy_above_hull_meV_per_atom": 51, "magnetic_order": "none"}, "run_times": {"this_property": ["Our DFT code, r²SCAN single point with Bader charges (10 atoms, 200 k-points): 13 s on 4 vCPUs (Intel Xeon)."]}}